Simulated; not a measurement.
{"formula": "ZnCO3", "space_group": "R-3c", "property": "point defect", "of": {"defect": "Li on Zn's site"}, "method": {"name": "DD-RSH-CAM supercell at one k-point, with the atoms held where r²SCAN left them after a search in PBEsol, and corrected for its size", "program": "VASP 6.6.1, with our DFT code for the band gap and the permittivities, and pydefect 0.10.1 for the correction", "known_error": "Four deep acceptors' levels were 0.4 to 1.2 eV deeper than measured."}, "notes": ["Charges from +1 to −1 were calculated, in a supercell of 110 atoms whose images lie 10.3 Å apart. There, at one mean-value k-point, away from Γ, VASP relaxed eight defect structures with PBEsol, and then, with r²SCAN, the best at each charge that the defect held. A relaxation stops, often at its first step in the second functional, once it is predicted to gain under 4 meV more in the first or 8 meV in the second, and that gain is counted. One that runs out of steps may have up to 50 meV left. The size correction (after Kumagai and Oba) uses a static permittivity of 8.9 to 10.1 by axis.", "Only the nearest neighbours are listed, so longer bonds may be left out.", "In our tests on nine oxides of Zn, Cd or main-group metals, DD-RSH-CAM's gap was always wider than the measured one, by 0.7 eV on average. So this gap may be too wide, and levels may lie nearer one edge or both than is given.", "The remaining notes are on the crystal's structure and ground state.", "The gap in r²SCAN is typically 20 to 30% too narrow, by our tests."], "caution": "Some of these results are doubtful; see the notes after them.", "values": {"host_band_gap_eV": 8.2, "stable_charges": [0, -1], "further_charges_may_be_stable": true, "transition_levels": [{"charges": "0/-1", "above_valence_band_eV": 1.78, "below_conduction_band_eV": 6.42}]}, "structure": {"cell": {"a": 4.65, "c": 14.959}, "sites": [["Zn", "6b", 0, 0, 0], ["C", "6a", 0, 0, 0.25], ["O", "18e", 0.2763, 0, 0.25]], "relaxed_in": "r²SCAN", "starting_structure": "a measured one from the Crystallography Open Database"}, "ground_state": {"method": "r²SCAN", "program": "our DFT code", "energy_above_hull_meV_per_atom": 0, "magnetic_order": "none"}, "notes_on_the_results": {"notes": ["VASP then ran DD-RSH-CAM on two of the defect's structures and on the perfect cell, with the atoms held. Those are the states that were stable in r²SCAN or might become so, and the hybrid hasn't tested any other charge. The valence-band top is the perfect cell's highest level, moved by r²SCAN's step from its k-point to the true top, and the gap of 8.2 eV is DD-RSH-CAM's by our DFT code. DD-RSH-CAM's share of exact exchange falls from 100% at short range to 31% at long range, which is the inverse of the crystal's electronic permittivity, and is half way between at 0.3 Å.", "As the Fermi level rises through the gap, the defect's charge goes from 0 to −1. (0/−1) lies 1.78 eV above the valence-band top and 6.42 eV below the conduction-band bottom. No positive state was found to be stable in the gap (but no starting structure put a second hole into the first one's distortion).", "Counting from the valence-band top, the study from r²SCAN's energies, in HSE06's gap of 5.8 eV, has (0/−1) at 0.99 eV. That puts (0/−1) 4.84 eV below HSE06's conduction-band bottom. That study's energy at a charge of 0 isn't plain r²SCAN's, whose self-interaction tends to spread a carrier. The trapped hole's energy is taken from its orbital, as calculated in the same structure without that carrier.", "At a charge of −1, it has 6 O at 2.12 to 2.15 Å, where Zn had 6 O at 2.11 Å. At a charge of 0, with one unpaired electron and 71% of the atoms' spin on one O, it has 6 O at 1.98 to 2.36 Å, where Zn had 6 O at 2.11 Å.", "At a charge of 0, DD-RSH-CAM leaves a force of 3.3 eV/Å, net of any in the perfect cell, on an atom, so that state might gain up to some tenths of an eV by relaxing. With self-interaction taken out, the study in r²SCAN traps a hole 0.99 eV from the valence-band top, at a charge of 0. Methods can differ by half an eV or more on such a carrier, even on one structure.", "The remaining notes are on the crystal's structure and ground state.", "Learned potentials relaxed some other structures of this formula and put them higher, and DFT didn't calculate them, so one may still be lower."]}, "run_times": {"this_property": ["Our DFT code, r²SCAN DFPT permittivity and Born charges with their ground state (10 atoms, 100 k-points, further k-points of its own for the field's response): 10 s on 4 vCPUs (AMD EPYC).", "Our DFT code, RPA@r²SCAN dielectric matrix at one q-point with its ground state (10 atoms, 9 k-points, 838 empty bands, 150 eV screening cutoff): 10 s on 4 vCPUs (AMD EPYC).", "Our DFT code, DD-RSH-CAM single point (10 atoms, 4×4×4 k-mesh): 12 s on 16 vCPUs (AMD EPYC).", "Our DFT code, DD-RSH-CAM's screened stand-in single point with band energies (10 atoms, 4×4×4 k-mesh, bands at 2 k-points): 19 s on 16 vCPUs (AMD EPYC).", "Our DFT code, r²SCAN single point (10 atoms, 100 k-points): 6 s on 4 vCPUs (AMD EPYC).", "Our DFT code, HSE06 single point with band energies (10 atoms, 4×4×4 k-mesh, bands at 2 k-points): 12 s on 16 vCPUs (AMD EPYC).", "Our DFT code, r²SCAN single point with band energies (10 atoms, 200 k-points, bands at 4 k-points): 6 s on 4 vCPUs (AMD EPYC).", "Our DFT code, r²SCAN DFPT Γ-point phonons, permittivity and Born charges with their ground state (10 atoms, 100 k-points, further k-points of its own for the field's response): 12 s on 16 vCPUs (AMD EPYC).", "pydefect, finite-size charge corrections, 12 runs: 2 to 4 s each on 4 vCPUs, summing to 30 s.", "Its runs, timed or not, include those on the perfect crystal, and the semilocal search for the defect's structures."]}}